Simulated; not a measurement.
{"material": "amorphous Si₇₂C₂₈ at 2.130 g/cm³", "family": "covalent amorphous films", "design": {"base": "Si", "second": "C", "second_percent": 28, "third": null, "third_percent": 0, "fourth": null, "fourth_percent": 0, "packing": 87}, "nominal_atomic_percent": {"C": 28.0, "Si": 72.0}, "method": "One cell of this glass, which learned potentials quenched from the melt and DFT then relaxed. One cell's values scatter about the glass's. Springs hindered gas molecules from forming while it was hot, and where there is Si they also hinder any O from bonding to C or H. The density is an input. So fast a quench leaves far more dangling bonds than a real film has, and the composition may really crystallise or unmix. VASP then calculated the cells in r²SCAN+rVV10 at one k-point, without spin. A cell counts as relaxed if no force is over 0.15 eV/Å. A learned potential proposes how the ions follow a strain or a field, and directions in which it slides are pinned. That can leave one cell's modulus a fifth too high. The moduli are Voigt's averages, an upper bound. Neighbours are counted within 0.4 Å of the sum of their covalent radii but not across four-membered rings, and their means are over the atoms other than hydrogen. The mean bond length averages each kind of bond's median, and leaves out bonds to hydrogen. The formation energy is from the elements' crystals and molecules, whose runs had their own cutoff and k-meshes, with no correction. The electrons' responses are plain r²SCAN's. The spectrum is of independent electrons on a finer mesh, with the empty bands raised by HSE06's shift. The index is at 633 nm, from ε∞ in a finite field, with that spectrum's dispersion. A defect's absorption can pull a cell's index below √ε∞.", "check_against_measurements": {"summary": "Against measurements on deposited films, at their measured densities, this method's mean error, and its root-mean-square error in a change, were: Young's modulus 15% high and 31% (9 cases, and 4 with no value); index 31% high and 76% (10 cases, and 7 with no value); dielectric constant κ 4% low and 23% (13 cases, and 1 with no value). Over amorphous materials of all sorts, they were 1% high and 2% for 50 bond lengths, and 1% high and 13% for 53 coordination numbers. The index did no better than predicting no change. No formation energy or thermal conductivity was compared.", "properties": {"Young's modulus": {"bar": "missed, with an error in a change of 31%, against a bar of 22% and 143% for predicting no change", "least_change_taken_as_resolved": "37%"}, "dielectric constant κ": {"bar": "missed, with an error in a change of 23%, against a bar of 15% and 40% for predicting no change", "least_change_taken_as_resolved": "27%"}, "mean bond length": {"bar": "missed, with an error in a change of 2.7% among films, against a bar of 2% and 22% for predicting no change", "least_change_taken_as_resolved": "4%"}, "mean coordination number": {"bar": "missed, with an error in a change of 13% (15% among films), against a bar of 10% and 69% for predicting no change", "least_change_taken_as_resolved": "17%"}}, "failed": {"refractive index": "an error in a change of 76%, against a bar of 3.5% and 18% for predicting no change"}}, "atoms_in_the_cell": {"C": 28, "Si": 72}, "density_g_per_cm3": 2.13, "youngs_modulus_gpa": 108.301, "mean_coordination": 3.8, "mean_bond_length_angstrom": 2.141, "formation_energy_ev_per_atom": 0.378, "pressure_gpa": -6.152, "bulk_modulus_gpa": 54.265, "shear_modulus_gpa": 46.387, "failures": [], "structure_from_the_learned_potential": {"cubic_cell_side_angstrom": 12.251, "positions_angstrom": {"C": [[0.539, 6.132, 1.164], [4.163, 5.372, 10.54], [1.176, 4.499, 10.829], [10.758, 0.176, 8.846], [1.141, 7.25, 10.548], [3.618, 2.648, 8.935], [10.819, 3.036, 10.279], [5.654, 0.305, 9.277], [2.851, 5.819, 8.197], [5.379, 9.327, 9.755], [0.949, 1.352, 9.984], [10.585, 6.007, 11.078], [3.064, 11.392, 9.905], [0.571, 0.685, 6.643], [3.129, 2.439, 11.805], [8.056, 11.529, 7.703], [5.006, 10.623, 7.002], [6.53, 3.04, 7.818], [8.04, 4.866, 10.088], [0.669, 3.622, 8.067], [4.188, 11.598, 3.881], [8.319, 1.653, 9.842], [11.223, 2.942, 5.489], [2.254, 3.479, 5.951], [12.084, 3.161, 0.923], [5.919, 2.819, 10.867], [4.698, 1.289, 6.31], [10.231, 4.827, 7.853]], "Si": [[9.826, 9.612, 11.464], [0.176, 5.953, 11.507], [0.051, 2.335, 2.622], [5.892, 7.914, 8.714], [7.515, 12.237, 9.325], [6.345, 1.099, 5.262], [2.517, 3.904, 7.818], [4.093, 1.278, 0.739], [6.777, 2.973, 0.324], [11.978, 10.491, 10.929], [0.29, 0.291, 8.525], [4.852, 8.107, 4.357], [4.694, 1.2, 3.374], [8.553, 1.397, 11.776], [7.22, 3.196, 9.574], [9.796, 11.746, 7.504], [9.973, 3.129, 6.979], [4.876, 8.719, 6.694], [0.27, 7.986, 1.556], [1.751, 11.804, 5.654], [5.669, 0.968, 11.074], [6.981, 7.224, 4.076], [9.943, 4.653, 9.894], [4.751, 10.903, 8.986], [10.006, 1.804, 9.099], [8.08, 8.663, 2.465], [1.326, 5.097, 5.338], [8.895, 5.955, 7.243], [1.369, 8.892, 3.608], [7.293, 9.646, 4.534], [6.518, 9.871, 1.001], [2.583, 7.036, 4.624], [11.875, 4.138, 4.063], [2.35, 5.836, 10.055], [12.212, 7.348, 8.973], [5.353, 10.209, 3.228], [1.205, 8.808, 11.679], [4.667, 5.864, 8.737], [10.075, 8.245, 1.208], [6.838, 11.165, 6.391], [7.948, 11.281, 11.613], [7.452, 5.214, 11.937], [7.67, 2.881, 6.274], [10.837, 1.524, 4.248], [4.224, 3.476, 10.606], [0.408, 9.883, 5.57], [12.106, 5.277, 7.603], [10.928, 2.156, 11.985], [4.964, 6.349, 11.951], [1.425, 10.676, 9.15], [2.354, 5.494, 1.513], [5.601, 4.457, 6.943], [2.762, 1.264, 10.124], [2.276, 11.969, 0.951], [0.311, 0.417, 11.591], [5.11, 1.766, 8.088], [9.632, 5.984, 0.487], [1.708, 3.59, 0.152], [11.364, 11.95, 5.748], [2.356, 11.227, 3.316], [3.968, 2.81, 5.416], [2.785, 7.417, 7.032], [1.047, 8.9, 7.635], [7.392, 5.325, 5.602], [7.965, 6.659, 9.218], [11.477, 4.844, 1.72], [3.066, 10.339, 11.604], [4.056, 11.816, 5.862], [5.065, 8.908, 11.51], [0.356, 3.143, 9.802], [10.052, 7.586, 10.112], [0.607, 2.56, 6.476]]}}, "structure_relaxed_by_dft": {"cubic_cell_side_angstrom": 12.251, "positions_angstrom": {"C": [[0.454, 6.093, 1.197], [4.138, 5.381, 10.593], [1.181, 4.485, 10.85], [10.746, 0.185, 8.844], [1.125, 7.245, 10.571], [3.607, 2.671, 8.947], [10.829, 3.029, 10.268], [5.635, 0.336, 9.31], [2.837, 5.834, 8.228], [5.43, 9.373, 9.762], [0.946, 1.349, 10.0], [10.592, 6.011, 11.042], [3.064, 11.376, 9.901], [0.554, 0.692, 6.657], [3.134, 2.428, 11.825], [8.034, 11.492, 7.757], [4.996, 10.614, 7.032], [6.528, 3.037, 7.795], [8.094, 4.861, 9.967], [0.677, 3.618, 8.072], [4.184, 11.576, 3.894], [8.312, 1.664, 9.851], [11.233, 2.93, 5.481], [2.257, 3.5, 5.95], [12.016, 3.13, 0.938], [5.914, 2.869, 10.847], [4.679, 1.278, 6.325], [10.272, 4.82, 7.81]], "Si": [[9.886, 9.592, 11.437], [0.156, 5.93, 11.513], [0.028, 2.337, 2.645], [5.944, 7.914, 8.776], [7.501, 12.238, 9.372], [6.331, 1.054, 5.282], [2.52, 3.901, 7.827], [4.08, 1.274, 0.811], [6.763, 3.035, 0.351], [12.028, 10.461, 10.934], [0.284, 0.294, 8.526], [4.811, 8.078, 4.365], [4.705, 1.184, 3.398], [8.552, 1.434, 11.793], [7.228, 3.195, 9.535], [9.769, 11.726, 7.54], [9.971, 3.113, 6.96], [4.826, 8.71, 6.731], [0.255, 7.973, 1.581], [1.71, 11.791, 5.663], [5.576, 1.054, 11.064], [6.992, 7.277, 4.146], [9.983, 4.652, 9.843], [4.756, 10.916, 8.993], [9.994, 1.802, 9.107], [8.139, 8.704, 2.51], [1.295, 5.116, 5.339], [8.892, 5.885, 7.191], [1.344, 8.895, 3.622], [7.36, 9.641, 4.591], [6.557, 9.875, 1.047], [2.579, 7.064, 4.663], [11.808, 4.181, 4.067], [2.332, 5.843, 10.09], [12.223, 7.363, 8.968], [5.386, 10.196, 3.29], [1.222, 8.795, 11.728], [4.66, 5.863, 8.732], [10.092, 8.255, 1.205], [6.825, 11.147, 6.423], [8.003, 11.256, 11.624], [7.537, 5.173, 11.794], [7.663, 2.843, 6.255], [10.853, 1.487, 4.261], [4.207, 3.491, 10.625], [0.349, 9.878, 5.566], [12.135, 5.275, 7.582], [10.921, 2.135, 11.969], [5.42, 6.495, 11.353], [1.41, 10.678, 9.157], [2.209, 5.485, 1.559], [5.617, 4.468, 6.943], [2.753, 1.254, 10.114], [2.267, 11.965, 0.947], [0.314, 0.397, 11.613], [5.1, 1.782, 8.093], [9.615, 6.01, 0.435], [1.655, 3.542, 0.17], [11.325, 11.943, 5.776], [2.353, 11.216, 3.328], [3.947, 2.786, 5.392], [2.757, 7.432, 7.056], [1.036, 8.931, 7.629], [7.393, 5.253, 5.528], [8.015, 6.692, 9.148], [11.349, 4.808, 1.734], [3.071, 10.323, 11.629], [4.019, 11.793, 5.881], [5.132, 9.014, 11.531], [0.363, 3.137, 9.803], [10.081, 7.59, 10.061], [0.6, 2.564, 6.47]]}}, "run_times": ["melt and quenches on learned NEPs in LAMMPS, and an anneal on PET-MAD-S 1.6, 6 runs (100 atoms): 3,997 to 4,798 s each on 4 vCPUs (AMD EPYC).", "r²SCAN+rVV10 relaxation in VASP, 4 runs (100 atoms): 494 to 1,202 s each on 16 vCPUs (AMD EPYC, Intel Xeon).", "a step, with no result, 2 runs: 75 to 114 s each on 16 vCPUs (AMD EPYC).", "r²SCAN+rVV10 elastic constants in VASP, 4 runs (100 atoms): 1,204 to 1,533 s each on 16 vCPUs (AMD EPYC).", "HSE06 levels in VASP, 2 runs (100 atoms): 102 to 682 s each on 16 vCPUs (AMD EPYC, Intel Xeon).", "r²SCAN optical spectrum in VASP, 2 runs (100 atoms): 448 to 858 s each on 16 vCPUs (AMD EPYC)."]}